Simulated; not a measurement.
{"formula": "LiPN2", "space_group": "I-42d", "property": "orbital make-up of the electronic states", "method": {"name": "r²SCAN, with Löwdin's projections of the states", "program": "our DFT code", "known_error": "In our tests on 61 crystals, our DFT code and VASP agreed within 0.05 eV on a centre and 1 point on a share nine times in ten, but another choice of orbitals often changes a share by 10 to 60% of itself, and typically moves a centre by 0.1 eV, or by 0.3 for an early metal's d and 0.7 for a metal's p."}, "notes": ["Our DFT code projects the states on free atoms' orbitals, made orthogonal by Löwdin's method, and our own script averages over energy, so counts and shares are approximate.", "A shell's centre is the mean energy of the middle 80% of its filled states, over all its element's atoms, and its marks are the means around their 10% and 90% points. Its count includes its share of the bonds, so a formally empty shell has one too.", "What a shell has below the lowest energy that is counted, as in the 2s bands of N, O and F, is left out, so its count can be short.", "Energies are from the valence-band top, and states are counted down to −12 eV. A shell may have gaps between its marks, so its centre is a mean and needn't be a level. Weight in a distant band can pull a mark far out, and the centre too.", "The shares of the highest filled and the lowest empty state are means over any states that are degenerate with them. Those within 0.3 eV can differ, since a flatter band nearby can outweigh that state.", "The remaining notes are on the crystal's structure and ground state.", "The gap in r²SCAN is typically 20 to 30% too narrow, by our tests."], "caution": "Some of these results are doubtful; see the notes after them.", "values": {"filled_shells": {"P 3p": {"electrons_per_atom": 1.5, "centre_eV": -6.33, "lower_mark_eV": -9.2, "upper_mark_eV": -2.5}, "N 2p": {"electrons_per_atom": 4.5, "centre_eV": -2.94, "lower_mark_eV": -7.8, "upper_mark_eV": -0.5}}, "shares_within_0.3_eV_of_the_valence_band_top_percent": {"N 2p": 94, "P 3p": 1, "the rest": 5}, "shares_within_0.3_eV_of_the_conduction_band_bottom_percent": {"P 3p": 39, "N 2p": 11, "the rest": 50}, "shares_of_the_highest_filled_state_percent": {"N 2p": 94, "P 3p": 1, "the rest": 5}, "shares_of_the_lowest_empty_state_percent": {"P 3p": 39, "N 2p": 11, "the rest": 50}}, "structure": {"cell": {"a": 4.527, "c": 7.252}, "sites": [["Li", "4a", 0, 0, 0], ["P", "4b", 0, 0, 0.5], ["N", "8d", 0.3314, 0.25, 0.125]], "relaxed_in": "r²SCAN", "starting_structure": "a measured one from the Crystallography Open Database"}, "ground_state": {"method": "r²SCAN", "program": "our DFT code", "energy_above_hull_meV_per_atom": 0, "magnetic_order": "none"}, "notes_on_the_results": {"notes": ["The rest of the states lies in shells that aren't named, such as most elements' outer s, or in no orbital, as between the atoms. At the conduction-band bottom it is so large that the named shells are a poor description. Most metals' empty p shells aren't projected on, so their neighbours' counts and shares take in part of that weight."]}, "run_times": {"this_property": ["Our DFT code, r²SCAN single point with density of states (8 atoms, 7×7×7 k-mesh, 15×15×15 k-mesh for the density of states): 6 s on 16 vCPUs (AMD EPYC)."]}}